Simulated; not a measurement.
{"formula": "LuVO3", "space_group": "Pnma", "property": "magnetic ground state among collinear orders", "method": {"name": "r²SCAN+U (U = 1 eV on V)", "program": "dft", "known_error": "On oxides and halides with a U in our tests, it told rightly whether a magnet has a net moment or is an antiferromagnet in 158 of 184, missed measured ordered moments by 0.3 μB on average, and gave an order to 10 of 11 that really have none."}, "notes": ["The moments are spins alone, and a site's is that within a sphere whose radius is about 0.4 of its atom's shortest bond.", "In our tests on oxides, the gap in r²SCAN with a U missed measured ones by 0.5 eV on average, and was about as often too wide as too narrow."], "caution": "Some of these results are doubtful; see the notes after them.", "values": {"magnetic_order": "ferromagnetic", "kind_of_order_is_decided_in_this_method": true, "net_moment_μB_per_formula_unit": 2.0, "magnetisation_T": 0.43, "site_moments_μB": {"V": 1.52}, "list_of_orders": [{"order": "parallel spins", "energy_meV_per_magnetic_atom": 0}, {"order": "spins opposed in half of the V–V pairs at 3.74 Å, none at 3.83 Å and none at 5.20 Å", "energy_meV_per_magnetic_atom": 3.4}, {"order": "spins opposed in none of the V–V pairs at 3.74 Å, half at 3.83 Å and all at 5.20 Å", "energy_meV_per_magnetic_atom": 5.9}, {"order": "spins opposed in all of the V–V pairs at 3.74 Å, none at 3.83 Å and none at 5.20 Å", "energy_meV_per_magnetic_atom": 6.1}, {"order": "spins opposed in none of the V–V pairs at 3.74 Å, all at 3.83 Å and none at 5.20 Å", "energy_meV_per_magnetic_atom": 14.0}]}, "measured": ["The measured magnetic order is antiferromagnetic, in a G-type pattern, by spherical neutron polarimetry, on a single crystal, at low temperature (Skoulatos et al., arXiv:1503.07081, 2015).", "A real order can be non-collinear, or repeat over a longer distance than any of the few arrangements that are calculated.", "Measured: ordered moment 1.2 μB (single crystal, for V, single-crystal neutron diffraction and spherical neutron polarimetry).", "Measured: ordered moment 1.18 μB (distorted perovskite, for V, 4.2 K, neutron diffraction)."], "structure": {"cell": {"a": 5.634, "b": 7.479, "c": 5.195}, "sites": [["Lu", "4c", 0.0737, 0.25, 0.4784], ["V", "4a", 0, 0, 0], ["O", "4c", 0.4494, 0.25, 0.6252], ["O", "8d", 0.1863, 0.5617, 0.6912]], "relaxed_in": "r²SCAN+U (U = 1 eV on V)", "starting_structure": "a calculated one from the Materials Project"}, "ground_state": {"method": "r²SCAN+U", "program": "dft", "energy_above_hull_meV_per_atom": 0}, "notes_on_the_results": {"notes": ["By their coarse meshes of k-points, the list's energies can be several meV off.", "The pairs that O bridges at over 140° are V–O–V at 3.83 Å (142°).", "This is the lowest state found from 18 collinear starts. The list's distances and energies, per V, are from rougher runs with fewer k-points, on the structure relaxed from parallel spins. With the two compared states relaxed and with the full k-points, the best other state of short period lies 5.4 meV per V higher. An order that turns over less often, as with two layers up and two down, lies closer to parallel spins, at +3.4 meV per V with the full k-points, but isn't counted as the best other state. The list leaves out further states, from +6.8 up.", "The electrons with a U may settle in several states, and this is the lowest that a search found in this cell."]}}